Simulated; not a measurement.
{"formula": "Cs3VF8", "space_group": "P6_3mc", "property": "relaxed structure and formation energy", "method": {"name": "r²SCAN", "program": "dft", "known_error": "On oxides and halides in our tests, it missed measured formation enthalpies by 0.07 eV per atom and volumes by 1% on average. Its competing phases and elements may have used any of our builds. Put on one zero, their energies agreed within 0.13 meV per atom in nine of ten, but about one magnetic run in fifty ended in another state."}, "notes": ["A learned potential took the relaxation's first steps, and DFT finished it. No distortion of lower symmetry was looked for, except any that an order of spins or orbitals brings, so the crystal may be unstable against one.", "The hull is built from a list of measured and predicted phases of these elements, in the same method. Most of those were relaxed by a learned potential and then loosely by DFT, which in a few left the potential's cell as it was.", "In our tests the cohesive energies of 22 transition metals missed by 0.4 eV per atom on average, and a compound carries its elements' errors in proportion.", "A label such as F1 counts that element's sites, in the structure's order.", "The formation energy is relative to bcc Cs, bcc V and F₂ molecules.", "Our list of phases has no other structure of this formula, so none was compared."], "caution": "Some of these results are doubtful; see the notes after them.", "values": {"formation_energy_eV_per_atom": -2.999, "energy_above_hull_meV_per_atom": 28, "cohesive_energy_eV_per_atom": 4.14, "band_gap_eV": 0.53, "gap_is_direct": false, "least_direct_gap_eV": 0.55, "density_g_per_cm3": 4.02, "volume_Å3_per_atom": 20.73, "magnetic_order": "none", "dimensions_of_bonding": 3, "is_polar": true, "nearest_neighbours_Å": {"V–F": 1.78, "Cs–F": 2.68}, "neighbours": {"Cs": "10 F (1 at 2.68 and 9 at 3.00 to 3.44 Å)", "V": "6 F (3 at 1.78 and 3 at 1.79 Å) [VF₆ octahedron]", "F1": "6 Cs (3 at 3.00 and 3 at 3.05 Å)", "F2": "3 Cs at 2.68 Å", "F3": "1 V at 1.78 Å and 3 Cs (2 at 3.21 and 1 at 3.28 Å)", "F4": "1 V at 1.79 Å and 4 Cs (2 at 3.43 and 2 at 3.44 Å)"}, "lowest_mixture_of_other_formulas": [{"formula": "CsVF6", "space_group": "R-3", "share_of_atoms": 0.667, "formation_energy_eV_per_atom": -3.112, "structure_is_by_analogy": true}, {"formula": "CsF", "space_group": "Fm-3m", "share_of_atoms": 0.333, "formation_energy_eV_per_atom": -2.856, "structure_is_from": "the Materials Project"}], "energy_above_that_mixture_meV_per_atom": 28}, "structure": {"cell": {"a": 8.677, "c": 7.631}, "sites": [["Cs", "6c", 0.1565, 0.8435, 0], ["V", "2b", "1/3", "2/3", 0.467], ["F", "2a", 0, 0, 0.2554], ["F", "2b", "1/3", "2/3", 0.9573], ["F", "6c", 0.2354, 0.7646, 0.5992], ["F", "6c", 0.4306, 0.5694, 0.3321]], "relaxed_in": "r²SCAN", "before_relaxation": {"source": "a calculated one from the Alexandria database", "space_group": "P6_3mc", "cell": {"a": 8.803, "c": 7.985}, "sites": [["Cs", "6c", 0.1567, 0.8433, 0], ["V", "2b", "1/3", "2/3", 0.4792], ["F", "2a", 0, 0, 0.2556], ["F", "2b", "1/3", "2/3", 0.988], ["F", "6c", 0.235, 0.765, 0.6093], ["F", "6c", 0.4312, 0.5688, 0.3489]]}}, "notes_on_the_results": {"notes": ["With a gap as narrow as this crystal's, r²SCAN can put the wrong valley lowest, as it does in Ge.", "No lower state came from starting with parallel spins.", "The band gap is indirect, from K to Γ. The least direct gap lies at M.", "At its size, the gap in r²SCAN is typically 20 to 40% too narrow, by our tests, and can be under half the real one."]}, "run_times": {"relaxation_and_ground_state": ["The learned potential PET-OMat, first guess at the structure, which DFT may not use (24 atoms): 13 s on 4 vCPUs (AMD EPYC).", "r²SCAN single point, 4 runs (24 atoms): from 33 s (36 k-points, light settings) to 68 s (5×5×5 k-mesh) on 4 vCPUs (Intel Xeon), summing to 3.5 min.", "r²SCAN single point (24 atoms, 6×6×6 k-mesh): 21 s on 16 vCPUs (Intel Xeon).", "r²SCAN relaxation (24 atoms, 4×4×4 k-mesh, 7 steps): 24 s on 16 vCPUs (Intel Xeon).", "r²SCAN single point with band energies, 2 runs (24 atoms, 4×4×4 k-mesh): 27 s (bands at 15 k-points) and 42 s (bands at 41 k-points) on 16 vCPUs (Intel Xeon).", "Together these used 45 vCPU-minutes."]}}